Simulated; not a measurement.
{"formula": "V6NiRh5", "space_group": "Immm", "property": "magnetic ground state among collinear orders", "method": {"name": "r²SCAN", "program": "dft", "known_error": "On metals of V to Ni other than oxides and halides in our tests, it told rightly whether a magnet has a net moment or is an antiferromagnet in 82 of 96, made strong magnets' net moments 14% too large on average, and gave moments to 13 of 22 that have no magnetic order. Its competing phases and elements may have used any of our builds. Put on one zero, their energies agreed within 0.13 meV per atom in nine of ten, but about one magnetic run in fifty ended in another state."}, "notes": ["The moments are spins alone, and a site's is that within a sphere whose radius is about 0.4 of its atom's shortest bond.", "A label such as V1 counts that element's sites, in the structure's order.", "Plain r²SCAN's moments in the antiferromagnetic metals that we tested were about right where the measured ones are large, but 1 to 2 μB too high where those are about 2 μB or less. Plain r²SCAN also gives moments, small or large, to many metals that have no magnetic order."], "caution": "Some of these results are doubtful; see the notes after them.", "structure": {"cell": {"a": 3.8, "b": 7.274, "c": 11.476}, "sites": [["V", "4g", 0, 0.2469, 0], ["V", "8l", 0, 0.2512, 0.338], ["Ni", "2b", 0, 0.5, 0.5], ["Rh", "2c", 0.5, 0.5, 0], ["Rh", "4i", 0, 0, 0.1601], ["Rh", "4j", 0.5, 0, 0.3305]], "relaxed_in": "r²SCAN", "starting_structure": "a calculated one from the Alexandria database"}, "values": {"magnetic_order": "antiferromagnetic", "kind_of_order_is_decided_in_this_method": false, "net_moment_μB_per_formula_unit": 0.0, "site_moments_μB": {"V1": [0.04, -0.04], "V2": [0.9, -0.9], "Ni": [0.17, -0.17]}, "list_of_orders": [{"order": "spins opposed in half of the V1–V2 pairs at 2.66 Å, half of the V2–V2 pairs at 2.71 Å and all of the V1–V1 pairs at 3.62 Å", "energy_meV_per_magnetic_atom": -12.8}, {"order": "spins opposed in half of the V1–V2 pairs at 2.66 Å, all of the V2–V2 pairs at 2.71 Å and none of the V1–V1 pairs at 3.62 Å", "energy_meV_per_magnetic_atom": -12.5}, {"order": "spins opposed in all of the V2–V2 pairs at 2.71 Å", "energy_meV_per_magnetic_atom": -11.2}, {"order": "spins opposed in all of the V1–V2 pairs at 2.66 Å, none of the V2–V2 pairs at 2.71 Å and none of the V1–V1 pairs at 3.62 Å", "energy_meV_per_magnetic_atom": -7.7}, {"order": "no moments", "energy_meV_per_magnetic_atom": 0}]}, "ground_state": {"method": "r²SCAN", "program": "dft", "energy_above_hull_meV_per_atom": 35}, "notes_on_the_results": {"notes": ["By their coarse meshes of k-points, the list's energies can be several meV off.", "The magnetic order is undecided, since the lowest states are too close to rank with confidence. One of them has a net moment of 0.6 μB per formula unit, and the values are for another. Spins are opposed in half of the V2–V2 pairs at 2.77 Å and in none at 3.62 Å. The spins form (110) layers 1.7 Å apart, two up and two down.", "This is the lowest state found from 27 collinear starts. The list's distances and energies, per magnetic atom, are from rougher runs with fewer k-points, on the structure relaxed from parallel spins. The order that ends lowest has half of V2–V2 at 2.71 Å opposed. With the two compared states relaxed and with the full k-points, this state lies 23 meV per magnetic atom below the state without moments. The list leaves out further states, from −8.8 up. The atoms that count as magnetic here are 2/3 of the V.", "In its magnetic order, a distortion shifts atoms by up to 0.02 Å, which is averaged out in the structure that is given."]}}